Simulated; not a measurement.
{"formula": "ScTiCu4ZnAl", "space_group": "P4/mmm", "property": "relaxed structure and formation energy", "method": {"name": "r²SCAN", "program": "dft", "known_error": "On alloys and other crystals with few anions or none in our tests, it missed measured formation enthalpies by 0.05 eV per atom and volumes by 1.5% on average. Its competing phases and elements may have used one too. Put on one zero, their energies agreed within 0.13 meV per atom in nine of ten, but about one magnetic run in fifty ended in another state."}, "notes": ["A learned potential took the relaxation's first steps, and DFT finished it. No distortion of lower symmetry was looked for, except any that an order of spins or orbitals brings, so the crystal may be unstable against one.", "The hull is built from a list of measured and predicted phases of these elements, in the same method. Most of those were relaxed by a learned potential and then loosely by DFT, which in a few left the potential's cell as it was.", "In our tests the cohesive energies of 22 transition metals missed by 0.4 eV per atom on average, and a compound carries its elements' errors in proportion.", "The states at the Fermi level are averaged over about 0.1 eV.", "Our list of phases has no other structure of this formula, so none was compared."], "values": {"formation_energy_eV_per_atom": -0.317, "energy_above_hull_meV_per_atom": 2, "cohesive_energy_eV_per_atom": 3.99, "band_gap_eV": 0.0, "states_at_fermi_level_per_eV_per_atom": 0.35, "unenhanced_sommerfeld_coefficient_mJ_per_K2_per_mol_of_atoms": 0.82, "density_g_per_cm3": 6.59, "volume_Å3_per_atom": 13.83, "magnetic_order": "none", "dimensions_of_bonding": 3, "is_polar": false, "nearest_neighbours_Å": {"Cu–Al": 2.57, "Ti–Cu": 2.57, "Cu–Zn": 2.67, "Sc–Cu": 2.67}, "neighbours": {"Sc": "8 Cu at 2.67 Å, 4 Zn at 3.01 Å and 2 Al at 3.06 Å", "Ti": "8 Cu at 2.57 Å, 4 Al at 3.01 Å and 2 Zn at 3.06 Å", "Cu": "2 Ti at 2.57 Å, 2 Al at 2.57 Å, 2 Sc at 2.67 Å, 2 Zn at 2.67 Å and 5 Cu (1 at 2.88 and 4 at 3.01 Å)", "Zn": "8 Cu at 2.67 Å, 4 Sc at 3.01 Å and 2 Ti at 3.06 Å", "Al": "8 Cu at 2.57 Å, 4 Ti at 3.01 Å and 2 Sc at 3.06 Å"}, "lowest_mixture_of_other_formulas": [{"formula": "ScTiCu4Al2", "space_group": "I4_1/amd", "share_of_atoms": 0.5, "formation_energy_eV_per_atom": -0.399, "structure_is_from": "OQMD"}, {"formula": "Sc2Cu7Zn3", "space_group": "Cm", "share_of_atoms": 0.25, "formation_energy_eV_per_atom": -0.251, "structure_is_from": "our own calculations"}, {"formula": "Sc2Cu7", "space_group": "C2/m", "share_of_atoms": 0.094, "formation_energy_eV_per_atom": -0.219, "structure_is_from": "our own calculations"}, {"formula": "TiZn", "space_group": "P4/mmm", "share_of_atoms": 0.094, "formation_energy_eV_per_atom": -0.263, "structure_is_by_analogy": true}, {"formula": "TiCu2Zn", "space_group": "Fm-3m", "share_of_atoms": 0.062, "formation_energy_eV_per_atom": -0.19, "structure_is_from": "the Materials Project"}], "energy_above_that_mixture_meV_per_atom": 2}, "structure": {"cell": {"a": 4.251, "c": 6.124}, "sites": [["Sc", "1a", 0, 0, 0], ["Ti", "1d", 0.5, 0.5, 0.5], ["Cu", "4i", 0, 0.5, 0.2652], ["Zn", "1c", 0.5, 0.5, 0], ["Al", "1b", 0, 0, 0.5]], "relaxed_in": "r²SCAN", "before_relaxation": {"source": "a calculated one from the Open Quantum Materials Database", "space_group": "P4/mmm", "cell": {"a": 4.277, "c": 6.149}, "sites": [["Sc", "1a", 0, 0, 0], ["Ti", "1d", 0.5, 0.5, 0.5], ["Cu", "4i", 0, 0.5, 0.2641], ["Zn", "1c", 0.5, 0.5, 0], ["Al", "1b", 0, 0, 0.5]]}}, "notes_on_the_results": {"notes": ["The formation energy is relative to hcp Sc (ferromagnetic in r²SCAN, unlike the real metal; the moments lower that metal by about 40 meV per Sc atom), ω-Ti (lower in r²SCAN than its usual form), fcc Cu, hcp Zn and fcc Al.", "No lower state came from starting with parallel or opposed spins."]}, "run_times": {"relaxation_and_ground_state": ["The learned potential PET-MAD, first guess at the structure, which DFT may not use (8 atoms): 11 s on 4 vCPUs (Intel Xeon).", "r²SCAN single point, 11 runs: from 7 s (8 atoms, 294 k-points, light settings) to 28 s (16 atoms, 144 k-points, spin-polarised, light settings) on 4 vCPUs (AMD EPYC), summing to 2.5 min.", "r²SCAN single point, 2 runs (16 atoms, spin-polarised, light settings): 11 s (150 k-points) and 12 s (144 k-points) on 16 vCPUs (AMD EPYC).", "r²SCAN relaxation (8 atoms, 360 k-points, 4 steps): 17 s on 4 vCPUs (AMD EPYC).", "r²SCAN relaxation (8 atoms, 768 k-points, 4 steps): 11 s on 16 vCPUs (AMD EPYC).", "r²SCAN single point with band energies (8 atoms, 392 k-points, bands at 193 k-points): 20 s on 4 vCPUs (AMD EPYC).", "Together these used 22 vCPU-minutes."]}}